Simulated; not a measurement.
{"formula": "Li2AcReN4", "space_group": "Pmn2_1", "property": "Bader charges", "method": {"name": "r²SCAN, with Bader's analysis of the density", "program": "our DFT code", "known_error": "In our tests on over 100 crystals, our DFT code's and VASP's mean charges of an element differed by 0.01 e in the median, and by about 0.3 e at most, in perchlorates, where our DFT code's match a calculation with all the electrons."}, "notes": ["A Bader charge is not an oxidation state: in a salt it's usually smaller, and in an alloy it also counts how the atoms share the space.", "Our own script averages the atoms' charges, and gives any maximum of the density on a bond between two like atoms of a non-metal or metalloid to those atoms.", "The values leave out spin–orbit coupling.", "The remaining notes are on the crystal's structure and ground state.", "The gap in r²SCAN is typically 20 to 30% too narrow, by our tests."], "structure": {"cell": {"a": 7.808, "b": 5.278, "c": 5.324}, "sites": [["Li", "4b", 0.2438, 0.2024, 0], ["Ac", "2a", 0, 0.2336, 0.497], ["Re", "2a", 0, 0.7059, 0.0062], ["N", "2a", 0, 0.3632, 0.9696], ["N", "2a", 0, 0.7485, 0.3448], ["N", "4b", 0.1887, 0.8445, 0.8638]], "relaxed_in": "r²SCAN", "starting_structure": "a calculated one from the Alexandria database"}, "values": {"mean_charges_e": {"Li": 0.88, "Ac": 2.15, "Re": 2.27, "N": -1.54}, "mean_basin_volumes_Å3": {"Li": 3.2, "Ac": 22.9, "Re": 12.7, "N": 16.9}}, "ground_state": {"method": "r²SCAN", "program": "our DFT code", "energy_above_hull_meV_per_atom": 0, "magnetic_order": "none"}, "run_times": {"this_property": ["Our DFT code, r²SCAN single point with Bader charges (16 atoms, 200 k-points): 70 s on 4 vCPUs (Intel Xeon)."]}}